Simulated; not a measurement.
{"formula": "C24H22Cl2N4O6", "space_group": "P-1", "property": "Bader charges", "method": {"name": "r²SCAN+rVV10, with Bader's analysis of the density", "program": "our DFT code", "known_error": "In our tests on over 100 crystals, our DFT code's and VASP's mean charges of an element differed by 0.01 e in the median, and by about 0.3 e at most, in perchlorates, where our DFT code's match a calculation with all the electrons."}, "notes": ["Sites are numbered by element in the order of the structure's list, and are given only where an element's atoms differ by 0.05 e or more.", "A Bader charge is not an oxidation state: in a salt it's usually smaller, and in an alloy it also counts how the atoms share the space.", "Our own script averages the atoms' charges, and gives any maximum of the density on a bond between two like atoms of a non-metal or metalloid to those atoms."], "caution": "The crystal's structure or ground state is in some doubt; see the notes after the results.", "values": {"mean_charges_e": {"C": 0.4, "H": 0.16, "O": -1.18, "N": -1.36, "Cl": -0.26}, "charges_of_unlike_sites_e": {"C1": 0.9, "C2": -0.03, "C3": -0.01, "C4": 1.29, "C5": -0.03, "C6": 0.38, "C7": 0.04, "C8": 0.46, "C9": -0.03, "C10": -0.01, "C11": 0.91, "C12": 0.92, "H1": 0.07, "H2": 0.54, "H3": 0.08, "H4": 0.2, "H5": 0.07, "H6": 0.04, "H7": 0.04, "H8": 0.55, "H9": 0.04, "H10": 0.02, "H11": 0.1, "O1": -1.1, "O2": -1.22, "O3": -1.22, "N1": -1.33, "N2": -1.39}, "mean_basin_volumes_Å3": {"C": 9.1, "H": 5.5, "O": 14.9, "N": 13.0, "Cl": 28.7}}, "structure": {"cell": {"a": 4.9, "b": 8.575, "c": 13.45, "alpha": 97.77, "beta": 92.02, "gamma": 101.84}, "sites": [["C", "2i", 0.0435, 0.4625, 0.2843], ["C", "2i", 0.0285, 0.3322, 0.5731], ["C", "2i", 0.0801, 0.3976, 0.6742], ["C", "2i", 0.1684, 0.5062, 0.8772], ["C", "2i", 0.1546, 0.2095, 0.5324], ["C", "2i", 0.2585, 0.3367, 0.7346], ["C", "2i", 0.3005, 0.0077, 0.0757], ["C", "2i", 0.3568, 0.7338, 0.6858], ["C", "2i", 0.3343, 0.1513, 0.5937], ["C", "2i", 0.3875, 0.2135, 0.6945], ["C", "2i", 0.3887, 0.8633, 0.0496], ["C", "2i", 0.3938, 0.1447, 0.03], ["H", "2i", 0.1107, 0.6211, 0.4739], ["H", "2i", 0.1091, 0.3534, 0.1357], ["H", "2i", 0.114, 0.1609, 0.4534], ["H", "2i", 0.2021, 0.5464, 0.9575], ["H", "2i", 0.2673, 0.487, 0.3048], ["H", "2i", 0.4009, 0.8573, 0.6698], ["H", "2i", 0.4373, 0.7348, 0.7629], ["H", "2i", 0.4388, 0.355, 0.8812], ["H", "2i", 0.4351, 0.0561, 0.5627], ["H", "2i", 0.4624, 0.6608, 0.6331], ["H", "2i", 0.4709, 0.8297, 0.2574], ["O", "2i", 0.0614, 0.6791, 0.6738], ["O", "2i", 0.3034, 0.7374, 0.0869], ["O", "2i", 0.3186, 0.2759, 0.0485], ["N", "2i", -0.0025, 0.5681, 0.8249], ["N", "2i", 0.3048, 0.3997, 0.8362], ["Cl", "2i", 0.0618, 0.0164, 0.1677]], "relaxed_in": "r²SCAN+rVV10", "starting_structure": "a measured one from the Crystallography Open Database"}, "ground_state": {"method": "r²SCAN+rVV10", "program": "our DFT code", "energy_above_hull_meV_per_atom": 276, "magnetic_order": "none"}, "notes_on_the_results": {"notes": ["The remaining notes are on the crystal's structure and ground state.", "In our tests on crystals of molecules, so narrow a gap in r²SCAN+rVV10 was typically 25 to 40% narrower than HSE06's, which may itself be too narrow."]}, "run_times": {"this_property": ["Our DFT code, r²SCAN+rVV10 single point with Bader charges (58 atoms, 96 k-points): 31 s on 16 vCPUs (AMD EPYC)."]}}